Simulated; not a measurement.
{"formula": "YScZr2Sb2", "space_group": "I4mm", "property": "optical response and colour of a metal", "method": {"name": "r²SCAN", "program": "dft", "known_error": "In our tests on 21 metals, its reflectance near 633 nm missed the measured one by 4 percentage points in the median, but by 19 to 28 in copper, TiN and AuAl₂, and in an earlier test by 38 in VN."}, "notes": ["The spectrum is that of independent particles, without local fields or spin–orbit coupling. The free electrons' damping isn't calculated, but taken as 0.1 eV. The transitions between bands are smeared by 0.1 eV, and their lifetimes, which would smooth peaks and dips, are left out.", "A reflectance is a flat surface's at normal incidence, and the colour is that of its mirror reflection in daylight. They and ε are means over polarisations. The film is free-standing and has that mean ε, and the sunlight is AM1.5G. The sphere is far smaller than the wavelength, and a value for a range is a mean over photon energy.", "These are the figures of the magnetic order that is given, and can change much with that order. The plasma energy and colour can be far off if the moments are false.", "The lowest plasmon is taken as the first energy at which ε₁ rises through zero with an ε₂ under 2, or under 5 if that zero is sharp. The strongest peak of energy loss can lie far higher. Over 8 eV ε₁ often grazes zero, so the plasmon can be many eV wide, and another zero could have counted. Its energy hasn't been tested against measurement."], "caution": "The crystal's structure or ground state is in some doubt; see the notes after the results.", "values": {"unscreened_plasma_energy_of_free_electrons_eV": 3.29, "least_unscreened_plasma_energy_over_polarisations_eV": 2.54, "polarisation_of_plasmon_and_onset": "across c", "lowest_plasmon_eV": 15.86, "interband_onset_eV": null, "reflectance_percent": {"450 nm": 40, "550 nm": 42, "633 nm": 46, "650 nm": 47}, "permittivity_at_633_nm": {"ε1": 1.8, "ε2": 14}, "interband_ε2": {"0.5 eV": 50, "0.75 eV": 42, "1 eV": 20, "1.25 eV": 17, "1.5 eV": 17, "2 eV": 13, "3 eV": 12, "5 eV": 9.4}, "colour_CIELAB": {"L*": 71, "a*": 3, "b*": 3, "C*": 4}, "sunlight_absorbed_by_an_opaque_piece_percent": 49, "daylight_through_a_10_nm_film_percent": 35, "width_of_hyperbolic_range_eV": 0.0, "absorption_of_a_small_sphere_in_water_um2_per_um3": {"400 to 700 nm": 17, "700 to 1350 nm": 7.5}, "mean_interband_ε2_from_800_to_2500_nm": 27}, "structure": {"cell": {"a": 4.227, "c": 16.346}, "sites": [["Y", "2a", 0, 0, 0], ["Sc", "2a", 0, 0, 0.3509], ["Zr", "4b", 0, 0.5, 0.1796], ["Sb", "2a", 0, 0, 0.5422], ["Sb", "2a", 0, 0, 0.814]], "relaxed_in": "r²SCAN", "starting_structure": "a calculated one from the Open Quantum Materials Database"}, "ground_state": {"method": "r²SCAN", "program": "dft", "energy_above_hull_meV_per_atom": 25, "magnetic_order": "ferromagnetic"}, "notes_on_the_results": {"notes": ["The free electrons' plasma energy is 3.29 eV (3.6 across c and 2.5 along c). The plasmon is given for light polarised across c, where the crystal conducts best. That polarisation's ε₁ first rises through zero at 2.03 eV, but with an ε₂ of 11 that is too damped to count as a plasmon. The lowest zero that is sharp, or has little loss, is the plasmon at 15.86 eV.", "For light polarised across c, the ε₂ of the transitions between bands is already over 1 at 0.3 eV, the lowest energy that is looked at, so no onset is given. A clear window, in which it stays under 1 just above the plasmon, is looked for only where the plasmon lies under 5 eV.", "At 633 nm, by axis, ε is −0.53 + 13i across c and 6.4 + 16i along c.", "The absorption of a small sphere of it in water has no strong, clear peak between 0.5 and 5 eV, but rises to 49 μm² per μm³ by 5 eV. The sphere's plasmon needs ε₁ near −3.5 and a small ε₂.", "From 0.89 eV to 2.03 eV, ε₁ is negative for one polarisation and positive for another, and that is the widest of several such stretches. But to count as hyperbolic it has to be larger in size than ε₂ in both, and no such range is 0.05 eV wide. Within that stretch it comes nearest at 1.13 eV, where ε is −9.9 + 19i across c and 8.3 + 16i along c.", "The remaining notes are on the crystal's structure and ground state.", "DFT often gives a metal weak moments that the real one lacks, so this one's may not be real."]}, "run_times": {"this_property": ["r²SCAN single point with independent-particle optics (6 atoms, 576 k-points, 102 bands, k·p interpolation between the k-points, spin-polarised): 2.9 min on 4 vCPUs (AMD EPYC)."]}}